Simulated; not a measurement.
{"formula": "CuGa3As2Se2", "space_group": "P-4m2", "property": "point defect", "of": {"defect": "interstitial H"}, "method": {"name": "HSE06 supercell at one k-point, with the atoms held where r²SCAN left them after a search in PBEsol, and corrected for its size", "program": "VASP 6.6.1, with our DFT code for the band gap and the permittivities, our DFT code for the step to the valence-band top, and pydefect 0.10.1 for the correction", "known_error": "Hydrogen's levels were 0.09 eV from measured ones on average in eight semiconductors. Any check of this hybrid's levels against measurement, here or in the notes, used r²SCAN's step from the supercell's highest filled level to the valence-band top. None was repeated with the hybrid's own step, which is used here. That step is calculated in our DFT code, and is taken to be the same in VASP."}, "notes": ["Only its likeliest places were calculated, so a lower one may have been missed. Only the nearest neighbours are listed, so longer bonds may be left out.", "The remaining notes are on the crystal's structure and ground state.", "r²SCAN puts Cu's and Ag's filled d levels too high, so such a compound's gap is typically 0.6 to 1.1 eV too narrow, and can close."], "caution": "Some of these results are doubtful; see the notes after them.", "structure": {"cell": {"a": 3.976, "c": 11.282}, "sites": [["Cu", "1a", 0, 0, 0], ["Ga", "1d", 0, 0, 0.5], ["Ga", "2f", 0.5, 0.5, 0.2484], ["As", "2g", 0, 0.5, 0.3737], ["Se", "2g", 0, 0.5, 0.8801]], "relaxed_in": "r²SCAN", "starting_structure": "a calculated one, made by putting other elements into a structure from the Materials Project or the Crystallography Open Database and relaxing it with the learned potential PET-OMat"}, "values": {"host_band_gap_eV": 0.97, "stable_charges": [1, -1], "further_charges_may_be_stable": true, "transition_levels": [{"charges": "+1/-1", "above_valence_band_eV": 0.88, "below_conduction_band_eV": 0.09}]}, "ground_state": {"method": "r²SCAN", "program": "our DFT code", "energy_above_hull_meV_per_atom": 9, "magnetic_order": "none"}, "notes_on_the_results": {"notes": ["Charges from +1 to −1 were calculated, in a supercell of 64 atoms whose images lie 11.2 Å apart. There, at one mean-value k-point, away from Γ, VASP relaxed twelve defect structures with PBEsol, and then, with r²SCAN, the best at each charge that the defect held. A relaxation stops, often at its first step in the second functional, once it is predicted to gain under 4 meV more in the first or 8 meV in the second, and that gain is counted. One that runs out of steps may have up to 50 meV left. The size correction (after Kumagai and Oba) uses a static permittivity of 11.5 to 12.3 by axis, from our DFT code's perturbation theory with r²SCAN. That functional gives this crystal a direct gap of only 0.30 eV, so the permittivity is a rough one, from a coarse k-mesh that avoids the points of high symmetry.", "VASP then ran HSE06 on three of the defect's structures and on the perfect cell, with the atoms held. Those are the states that were stable in r²SCAN or might become so, and the hybrid hasn't tested any other charge. The valence-band top is the perfect cell's highest level, moved by HSE06's own step from its k-point to the true top, and the gap of 1.0 eV is HSE06's by our DFT code. The step from the perfect cell's highest filled level to the valence-band top is 0.17 eV, by two HSE06 runs in our DFT code on r²SCAN's structures: the perfect supercell at its one k-point, and the crystal's own cell on a k-mesh. Having only one k-point shifts that level, usually downwards through the exact exchange, and counting the step from it cancels that error.", "As the Fermi level rises through the gap, the defect's charge goes from +1 to −1. (+1/−1) lies 0.88 eV above the valence-band top and 0.09 eV below the conduction-band bottom. It takes more than one electron at once, but there the charge 0 lies 0.08 eV higher by a hydrogen-like estimate, so near that a negative U isn't shown.", "Counting from the valence-band top, the study from r²SCAN's energies, in the same gap, has (+1/−1) at 0.83 eV.", "At a charge of +1, it has 1 Se at 1.55 Å and 1 Cu at 1.77 Å. At a charge of −1, it has 1 Ga at 1.64 Å and 1 Cu at 2.00 Å.", "The level (+1/−1) lies so near the conduction-band bottom that the charge −1 may not be stable."]}, "run_times": {"this_property": ["Our DFT code, r²SCAN single point (8 atoms, 50 k-points): 9 s on 4 vCPUs (AMD EPYC).", "Our DFT code, HSE06 single point with band energies, 2 runs (8 atoms, 147 k-points): 71 s (bands at 2 k-points) and 2.4 min (bands at 5 k-points) on 16 vCPUs (AMD EPYC).", "Our DFT code, HSE06 single point (8 atoms, 147 k-points): 47 s on 16 vCPUs (AMD EPYC).", "Our DFT code, r²SCAN single point with band energies (8 atoms, 150 k-points, bands at 4 k-points): 14 s on 4 vCPUs (AMD EPYC).", "Our DFT code, r²SCAN DFPT permittivity and Born charges with their ground state (8 atoms, 50 k-points): 4.5 min on 4 vCPUs (AMD EPYC).", "Our DFT code, r²SCAN DFPT Γ-point phonons with their ground state (8 atoms, 50 k-points): 24 min on 4 vCPUs (AMD EPYC).", "pydefect, finite-size charge corrections, 14 runs: 2 s each on 4 vCPUs, summing to 28 s.", "Our DFT code, HSE06 single point of the perfect supercell for the step to the valence-band top (64 atoms, 1 k-point): 59 s on 16 vCPUs (Intel Xeon).", "Our DFT code, HSE06 single point with band edges for the step to the valence-band top (8 atoms, 147 k-points): 34 s on 16 vCPUs (Intel Xeon).", "Its runs, timed or not, include those on the perfect crystal, and the semilocal search for the defect's structures."]}}